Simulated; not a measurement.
{"formula": "Sr2Rh4AuSb3", "space_group": "P-4m2", "property": "Mössbauer parameters", "of": {"nucleus": "197Au"}, "method": {"name": "r²SCAN", "program": "dft", "known_error": "Those of linear gold(I) were 11 to 38% too small, and those of square-planar gold(III) up to 1.9 mm/s off, most of all where the measured one is near zero. These runs use the DFT code's usual PAW data, as the ground state did."}, "notes": ["The hyperfine field rests on the calculated magnetic order, leaves out its orbital and dipolar parts, which can be as large, and isn't given as a value. It has hardly been tested at this nucleus, and may be several times off.", "Spin–orbit coupling is left out, which can move the gradients at and beside Au and Sb. In our tests it moved some heavy elements' by next to nothing, and Bi's in Bi₂Se₃ by over half.", "The gradients are those of the magnetic state, whose order, uneven filling of the orbitals or slight distortion can give a site a gradient or an asymmetry that the structure's symmetry forbids.", "The line was fitted to shifts from −1.47 to +2.45 mm/s, so one outside that range may be further off."], "caution": "The crystal's structure or ground state is in some doubt; see the notes after the results.", "values": {"sites": {"Au": {"isomer_shift_mm_per_s": null, "quadrupole_splitting_mm_per_s": 0.47, "Vzz_1e21_V_per_m2": 4.44, "asymmetry": 0, "Vzz_axis": "along c", "contact_hyperfine_field_T": null}}}, "structure": {"cell": {"a": 4.521, "c": 10.606}, "sites": [["Sr", "2g", 0, 0.5, 0.2563], ["Rh", "1a", 0, 0, 0], ["Rh", "1b", 0.5, 0.5, 0], ["Rh", "2g", 0, 0.5, 0.6303], ["Au", "1c", 0.5, 0.5, 0.5], ["Sb", "1d", 0, 0, 0.5], ["Sb", "2g", 0, 0.5, 0.8712]], "relaxed_in": "r²SCAN", "starting_structure": "a calculated one from the Alexandria database"}, "ground_state": {"method": "r²SCAN", "program": "dft", "energy_above_hull_meV_per_atom": 31, "magnetic_order": "antiferromagnetic", "kind_of_order_is_decided_in_this_method": false}, "notes_on_the_results": {"notes": ["The parameters are for atoms at rest. Velocities are for the γ ray of 77.3 keV. The splitting has the sign of eQVzz, for the ground level's tabulated quadrupole moment Q of +547 mb (Stone, IAEA, INDC(NDS)-0833, 2021).", "At Au the isomer shift comes out as +2.92 mm/s.", "At Au the calculation gives a contact hyperfine field of zero.", "By Löwdin's projections in the DFT code, Au's d orbitals hold 9.67 electrons, and dxy + dx²−y² − (dxz + dyz)/2 − dz² is −0.02, with z along the axis of Vzz. These counts move charge from anions to cations, so they compare only between sites with like neighbours, and to about 0.03 electron. A positive imbalance makes Vzz more positive, but uneven p orbitals, which aren't counted, often outweigh it.", "The isomer shift is against a source in Pt, from the density at the nucleus by a straight line that is fitted to the measured shifts of 12 sites. It misses those by nearly a fifth of their range, so the shift isn't given as a value.", "The remaining notes are on the crystal's structure and ground state.", "The magnetic order is undecided, since the lowest states are too close to rank with confidence. DFT often gives a metal weak moments that the real one lacks, so this one's may not be real."]}, "run_times": {"this_property": ["r²SCAN single point with electric field gradients (20 atoms, 484 k-points, spin-polarised): 2.8 min on 16 vCPUs (Intel Xeon).", "r²SCAN single point with electric field gradients on a coarser k-mesh as a check (20 atoms, 256 k-points, spin-polarised): 3.3 min on 16 vCPUs (Intel Xeon).", "r²SCAN single point (20 atoms, 256 k-points, spin-polarised): 1.8 min on 16 vCPUs (AMD EPYC).", "Together these used 2.1 vCPU-hours."]}}